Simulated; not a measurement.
{"formula": "Cs3Ba2USe6", "space_group": "C2/m", "property": "effective masses", "method": {"name": "r²SCAN+rVV10 without spin–orbit coupling or phonons, as the bare bands' conductivity masses, averaged over each edge's carriers at 300 K", "program": "The DFT code and BoltzTraP2 26.3.1"}, "notes": ["A carrier's mass is the harmonic mean over directions.", "The distance to the next band is the least at one k-point, among the states within 0.1 eV of the edge.", "The masses are averaged over magnetic domains.", "The moments are held in their order, which a real crystal may have lost at 300 K. Another order, even of nearly the same energy, can halve or double a heavy mass.", "Values are capped at 50 mₑ. A heavier mass is only rough, and the interpolation's noise can make it far too light.", "In reality an actinide's 5f bands are much changed by spin–orbit coupling and by correlation, which are left out, so the figures for any edge that is made of them are only a rough guide.", "The remaining notes are on the crystal's structure and ground state.", "A partly filled 5f shell has several states in r²SCAN, and a calculation can end in one that is up to 0.1 eV per atom above the lowest, with another gap and another ranking of the magnetic orders.", "The ground state's moments on uranium are the spins alone, without the orbital moments that spin–orbit coupling brings. The real moments on uranium, and their order, may be quite different, or they may vanish.", "r²SCAN puts the filled 5f levels of uranium too high and the empty ones too low, so the real gap may be much wider than r²SCAN's.", "With spin–orbit coupling a gap in r²SCAN+rVV10 is usually too narrow, so it needn't be nearer the real one than the gap without.", "r²SCAN+rVV10 can choose the wrong magnetic order, or give one to a crystal that really has none."], "caution": "Some of these results are doubtful; see the notes after them.", "values": {"electron_mass_mₑ": 8.2, "electron_masses_by_direction_mₑ": {"along b": 4.5, "at 2° from a": 11, "at 2° from the normal to the ab plane": 17}, "electron_density_of_states_mass_mₑ": 6.8, "effective_density_of_conduction_states_at_300_K_per_cm3": 4.4e+20, "distance_to_the_next_conduction_band_of_its_spin_eV": 0.0, "hole_mass_mₑ": "over 50", "hole_masses_by_direction_mₑ": {"along b": "over 50", "at 4° from a": "over 50", "at 4° from the normal to the ab plane": "over 50"}, "hole_density_of_states_mass_mₑ": 19, "effective_density_of_valence_states_at_300_K_per_cm3": 2.1e+21, "distance_to_the_next_valence_band_of_its_spin_eV": 0.16}, "structure": {"cell": {"a": 7.953, "b": 13.705, "c": 8.619, "beta": 107.78}, "sites": [["Cs", "2a", 0, 0, 0], ["Cs", "4g", 0, 0.3231, 0], ["Ba", "4h", 0, 0.1655, 0.5], ["U", "2d", 0, 0.5, 0.5], ["Se", "4i", 0.2798, 0, 0.6985], ["Se", "8j", 0.2088, 0.3554, 0.6934]], "relaxed_in": "r²SCAN+rVV10", "starting_structure": "a calculated one from the Alexandria database"}, "ground_state": {"method": "r²SCAN+rVV10", "program": "dft", "energy_above_hull_meV_per_atom": 0, "magnetic_order": "antiferromagnetic"}, "notes_on_the_results": {"notes": ["Holes: 3500 mₑ along b, 3700 at 4° from a and 16000 at 4° from the normal to the ab plane, with a harmonic mean of 4900. Their density-of-states mass, with all bands and valleys, is 19.3 mₑ. At the edge's own wavevector, the next band of its spin lies 0.29 eV lower. Among the states within 0.1 eV of the edge, that vertical distance falls to about 0.16 eV.", "HSE06 puts a band edge in another valley, so the masses may differ from these.", "The magnetic cell is twice as large as the crystal's primitive cell. That folds the bands, so the next band can be the same one, brought from another wavevector.", "A check of the slopes at some points suggests that the interpolation makes the holes about 9% too heavy.", "The remaining notes are on the crystal's structure and ground state.", "The spins lie 7.9 Å or more apart and hardly couple, so they would be paramagnetic at all but the lowest temperatures.", "The ground state's band edges weren't searched for again with spin–orbit coupling, so its gap with that may be too wide."], "on_the_method": {"known_error": "We have no test on magnets or on bands as narrow as its electrons' and holes', whose masses depend strongly on the functional, and whose real carriers often hop as small polarons."}}, "run_times": {"this_property": ["r²SCAN+rVV10 single point with band energies, 6 runs (24 atoms, 48 k-points, spin-polarised): from 38 s (bands at 1 k-point) to 7.9 min (bands at 320 k-points) on 16 vCPUs, summing to 18 min.", "BoltzTraP2, band interpolation and Boltzmann transport (24 atoms, 26 bands, 283 irreducible k-points): 7 s on 4 vCPUs (Intel Xeon).", "Together these used 4.9 vCPU-hours."]}}